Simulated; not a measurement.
{"formula": "ZrTiSbP", "space_group": "P-3m1", "property": "optical response and colour of a metal", "method": {"name": "r²SCAN", "program": "dft", "known_error": "In our tests on 21 metals, its reflectance near 633 nm missed the measured one by 4 percentage points in the median, but by 19 to 28 in copper, TiN and AuAl₂, and in an earlier test by 38 in VN."}, "notes": ["The spectrum is that of independent particles, without local fields or spin–orbit coupling. The free electrons' damping isn't calculated, but taken as 0.1 eV. The transitions between bands are smeared by 0.1 eV, and their lifetimes, which would smooth peaks and dips, are left out.", "A reflectance is a flat surface's at normal incidence, and the colour is that of its mirror reflection in daylight. They and ε are means over polarisations. The film is free-standing and has that mean ε, and the sunlight is AM1.5G. The sphere is far smaller than the wavelength, and a value for a range is a mean over photon energy. The dip is the lowest clear local minimum from 390 to 750 nm, and its place is only rough.", "The lowest plasmon is taken as the first energy at which ε₁ rises through zero with an ε₂ under 2, or under 5 if that zero is sharp. The strongest peak of energy loss can lie far higher. Over 8 eV ε₁ often grazes zero, so the plasmon can be many eV wide, and another zero could have counted. Its energy hasn't been tested against measurement."], "structure": {"cell": {"a": 3.745, "c": 12.949}, "sites": [["Zr", "2d", "1/3", "2/3", 0.109], ["Ti", "2d", "1/3", "2/3", 0.4051], ["Sb", "2d", "1/3", "2/3", 0.7352], ["P", "1a", 0, 0, 0], ["P", "1b", 0, 0, 0.5]], "relaxed_in": "r²SCAN", "starting_structure": "a calculated one from the Open Quantum Materials Database"}, "values": {"unscreened_plasma_energy_of_free_electrons_eV": 2.36, "least_unscreened_plasma_energy_over_polarisations_eV": 2.11, "polarisation_of_plasmon_and_onset": "across c", "lowest_plasmon_eV": 18.2, "interband_onset_eV": null, "reflectance_percent": {"450 nm": 48, "550 nm": 46, "633 nm": 48, "650 nm": 47}, "permittivity_at_633_nm": {"ε1": 5.3, "ε2": 17}, "dip_in_reflectance": {"wavelength_nm": 520, "reflectance_percent": 45}, "interband_ε2": {"0.5 eV": 58, "0.75 eV": 42, "1 eV": 35, "1.25 eV": 27, "1.5 eV": 21, "2 eV": 17, "3 eV": 19, "5 eV": 8.0}, "colour_CIELAB": {"L*": 74, "a*": 3, "b*": -1, "C*": 3}, "sunlight_absorbed_by_an_opaque_piece_percent": 47, "daylight_through_a_10_nm_film_percent": 27, "width_of_hyperbolic_range_eV": 0.0, "absorption_of_a_small_sphere_in_water_um2_per_um3": {"400 to 700 nm": 12, "700 to 1350 nm": 5.8}, "mean_interband_ε2_from_800_to_2500_nm": 35}, "ground_state": {"method": "r²SCAN", "program": "dft", "energy_above_hull_meV_per_atom": 14, "magnetic_order": "none"}, "notes_on_the_results": {"notes": ["The free electrons' plasma energy is 2.36 eV (2.5 across c and 2.1 along c). The plasmon is given for light polarised across c, where the crystal conducts best. That polarisation's ε₁ first rises through zero at 0.59 eV, but with an ε₂ of 50 that is too damped to count as a plasmon. The lowest zero that is sharp, or has little loss, is the plasmon at 18.20 eV.", "Up to 8 eV, the mean ε₂ of the transitions between bands has a local peak of 19 at 3.0 eV. For light polarised across c, the ε₂ of the transitions between bands is already over 1 at 0.3 eV, the lowest energy that is looked at, so no onset is given. A clear window, in which it stays under 1 just above the plasmon, is looked for only where the plasmon lies under 5 eV.", "At 633 nm, by axis, ε is 8.1 + 15i across c and −0.48 + 21i along c. Depending on the polarisation, it reflects 44% across c and 55% along c, a contrast of 11 points.", "The absorption of a small sphere of it in water has no strong, clear peak between 0.5 and 5 eV, but rises to 60 μm² per μm³ by 5 eV. The sphere's plasmon needs ε₁ near −3.5 and a small ε₂.", "From 3.52 eV to 4.49 eV, ε₁ is negative for one polarisation and positive for another, and that is the widest of several such stretches. But to count as hyperbolic it has to be larger in size than ε₂ in both, and no such range is 0.05 eV wide. Within that stretch it comes nearest at 4.20 eV, where ε is −2.0 + 11i across c and 1.4 + 11i along c."]}, "run_times": {"this_property": ["r²SCAN single point with independent-particle optics (8 atoms, 576 k-points, 111 bands, k·p interpolation between the k-points): 1.9 min on 4 vCPUs (Intel Xeon)."]}}